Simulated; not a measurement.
{"step": "W((CH3)3CN)2(N(CH3)2)* → W((CH3)3CN)(N(CH3)2)* + (CH3)3CN*", "face": "tetragonal WSi₂(112)", "about": "Part of a network of reactions for the thermal atomic layer deposition of WSi2 on itself. The slab was cut from the crystal at rev-vdW-DF2's lattice (a = 3.226, c = 7.858 Å), and is 8.4 Å thick, with its lowest 57% of atoms held and Si outermost. In rev-vdW-DF2 it had the lowest surface energy of 19 endings of 9 low-index faces that aren't polar, each in its smallest cell, at chemical potentials midway between those of the film's equilibria with its two neighbouring solids. In rev-vdW-DF2's tests of this slab with Cl, CO and an adatom, a finer k-mesh than the energies' moved an energy of adsorption by up to 0.005 eV (0.3%), a wider cell (where the site was the same) by 0.04 eV (2.4%), and more held layers by 0.09 eV (5.5%), where the percentages are of those energies' mean size. Its outer atoms shift off their symmetric places, in patterns that lie within 0.02 eV a cell of one another. The film is taken to be this form of the crystal, though it may grow in another, or be amorphous.", "method": "Plane-wave PAW DFT in our DFT code. rev-vdW-DF2 made the structures and vibrations, from starts that learned potentials proposed, and r²SCAN+rVV10, optB88-vdW and RPBE are single points on those structures. optB88-vdW is close kin to rev-vdW-DF2, so their agreement shows little, and RPBE has no dispersion, so it binds large fragments too weakly. A star marks what is adsorbed. Each fragment is alone in its cell on a clean face, where a film that grows is crowded and rough. Energies are electronic, with no zero-point energy unless they say so. The slab is W32Si80, with its lowest 64 atoms held, in a cell of 1.66 nm² by 27.5 Å, with a dipole correction. Its k-mesh is 2×2 shifted for structures and 3×3 shifted for energies, which are extrapolated from a Gaussian smearing of 0.2 eV. Each energy had a search for lower electronic states. rev-vdW-DF2's also tested for a magnet, and the other methods have spin only where it found one. Wavenumbers are with the slab held still, so by the reduced mass the stretch of a bond to one of its atoms is too low, by up to about half where that atom is much the lighter. Reactants and products are each at their lowest found, and apart, from runs that aren't among those timed here. Atoms count as bonded within 1.22 times the sum of their covalent radii plus 0.1 Å, and hollows of different stacking aren't told apart.", "search": "The learned potential PET-MAD began 18 scans and 40 guesses with the bonds half made, and refined the lowest, which it also tried at 24 other places. Another learned potential climbed from 32 copies of the lowest tops. DFT tried 2 of the lowest paths, and a lower one may exist. Moves between sites and conformers are taken to be faster than the step. One calculator jumped between all these structures, which is the likely cause of any warning on its trajectory's energy.", "known_errors": ["Against 15 barriers of small molecules on Ru, Rh, Ir and NiAl, derived from measurements (three are those of functionals that match molecular beams, one of them RPBE), the mean absolute error was 0.41 eV (46% of the mean size) in rev-vdW-DF2, 0.50 (55%) in r²SCAN+rVV10, 0.35 (39%) in optB88-vdW and 0.16 (18%) in RPBE. On average rev-vdW-DF2 put the 7 from the gas 0.56 eV (77%) too low, the 5 splittings on the surface 0.29 eV (31%) too low and the 3 recombinations 0.28 eV (22%) too high. In rev-vdW-DF2, 29 differences between them of over 0.2 eV (0.87 on average) were 58% off, and 86% had the right sign. So rev-vdW-DF2 missed our pass mark (0.2 eV and 25%, with differences under 50% off and 85% right in sign). RPBE met it. Trends between faces are barely tested. No measured case had a halogen, a precursor or a large ligand, or was on Mo or a silicide.", "In all 26 whole reactions that were checked against tabulated enthalpies (of metal halides, carbonyls and RuO₄), all four methods put the way from the gaseous precursor to the film too far uphill, by a mean 1.6 to 1.9 eV a molecule (47% to 57% of the mean size). Their spread doesn't show this error, and how it's shared among the steps is unknown.", "A random 162 steps were searched again on PET-MAD alone, about three times as hard and from another seed. In rev-vdW-DF2 its top was over 0.1 eV lower (about 14% of a typical barrier) in 24, and that much higher in 11. Only 10 of the lower ones were converged saddles that lead to the products, and those were at most 0.5 eV lower.", "As a test of the program alone, VASP made r²SCAN+rVV10 single points on the same structures for 1099 steps of smaller fragments without spin. Its barriers differed from our DFT code's by a mean 0.004 eV (0.6% of their mean size), and by at most 0.03."], "outcome": "The top is a saddle that was converged on DFT's forces, with a negative curvature along its mode. DFT relaxations from its two sides gave the structures before and after it. Those could stop at 0.05 eV/Å, so either may be a shelf and no true minimum.", "top_above_the_reactants_eV": {"rev-vdW-DF2": 1.18, "r²SCAN+rVV10": 1.3, "optB88-vdW": 1.12, "RPBE": 0.96, "range": "0.34 eV, 30% of their mean size (0.18 eV without RPBE)"}, "reaction_energy_eV": {"rev-vdW-DF2": -0.64, "r²SCAN+rVV10": -0.64, "optB88-vdW": -0.59, "RPBE": -0.72, "range": "0.13 eV, 20% of their mean size (0.05 eV without RPBE)", "signs": "agree"}, "rates": {"about": "By transition-state theory, at kT/h over the highest in free energy of the top and the two sides, with no tunnelling, diffusion or count of equivalent paths. Where two fragments meet, a constant is per site, and is to be multiplied by both coverages. The adsorbate's atoms vibrate harmonically on a rigid slab, with imaginary modes and those under 50 cm⁻¹ raised to that, which understates the entropy of what is loosely bound.", "°C": [200, 300, 400], "forward": {"rev-vdW-DF2_zero_point_change_to_the_top_eV": -0.07, "rev-vdW-DF2_prefactor_over_the_top_at_300_°C_per_s": "2.7e+13", "log10_rate_constant_per_s": {"rev-vdW-DF2": [1.5, 3.6, 5.1], "r²SCAN+rVV10": [0.3, 2.6, 4.3], "optB88-vdW": [2.1, 4.1, 5.6], "RPBE": [3.8, 5.5, 6.8], "range": [3.5, 2.9, 2.5], "range_without_RPBE": [1.8, 1.5, 1.3]}}, "backward": {"rev-vdW-DF2_zero_point_change_to_the_top_eV": -0.03, "rev-vdW-DF2_prefactor_over_the_top_at_300_°C_per_s": "9.9e+12", "log10_rate_constant_per_s": {"rev-vdW-DF2": [-6.1, -2.8, -0.4], "r²SCAN+rVV10": [-7.3, -3.7, -1.2], "optB88-vdW": [-4.9, -1.8, 0.5], "RPBE": [-4.7, -1.6, 0.6], "range": [2.6, 2.1, 1.8], "range_without_RPBE": [2.4, 1.9, 1.7]}}}, "in_rev-vdW-DF2": {"apart": {"W((CH3)3CN)2(N(CH3)2)*": "W to 5 Si and 2 W; N to 1 Si (×2)", "W((CH3)3CN)(N(CH3)2)*": "W to 5 Si and 2 W; N to 1 Si", "(CH3)3CN*": "N to 2 Si and 1 W"}, "along_the_path": {"before": {"eV_against_the_top_on_the_structures_mesh": -1.15, "parting_W1–N15_Å": 2.01, "bonded": "W to 5 Si and 2 W; N to 1 Si (×2)"}, "top": {"eV_against_the_top_on_the_structures_mesh": 0.0, "parting_W1–N15_Å": 3.48, "bonded": "W to 5 Si and 2 W; N to 1 Si (×2)"}, "after": {"eV_against_the_top_on_the_structures_mesh": -1.92, "parting_W1–N15_Å": 4.06, "bonded": "W to 5 Si and 2 W; N to 2 Si and 1 W; N to 1 Si"}}, "at_the_top": {"bonds_to_the_slab_Å": {"W1–Si(s)": [2.48, 2.63, 2.68, 2.75, 2.83], "W1–W(s)": [3.15, 3.33], "N15–Si(s)": [1.65], "N34–Si(s)": [1.83]}, "own_bonds_Å": {"C2–C6": 1.54, "C6–C7": 1.55, "C6–C11": 1.54, "C6–N15": 1.44, "C16–C20": 1.54, "C20–C21": 1.54, "C20–C25": 1.54, "W1–N29": 1.78, "C20–N29": 1.44, "W1–N34": 2.28, "C30–N34": 1.49, "N34–C35": 1.48}, "bader_charge_e": -1.36, "bader_charges_e": {"W1": 1.05, "C2": 0.02, "C6": 0.44, "C7": 0.01, "C11": 0.03, "N15": -1.52, "C16": 0.01, "C20": 0.4, "C21": 0.02, "C25": 0.03, "N29": -1.05, "C30": 0.29, "N34": -1.37, "C35": 0.3}, "work_function_eV": {"clean": 4.64, "with_it": 4.03}, "d_band_centre_of_the_bonded_atoms_when_clean_eV": -0.3, "largest_move_of_a_slab_atom_Å": 0.44, "wavenumbers_cm-1": "35i 41 46 61 70 90 93 97 105 113 126 129 155 178 182 195 215 238 244 252 261 267 271 276 285 293 312 314 332 351 356 362 424 443 449 507 517 537 544 561 772 786 875 880 888 893 898 921 931 995 1002 1003 1005 1009 1063 1072 1102 1122 1131 1161 1171 1180 1183 1196 1203 1224 1317 1326 1333 1335 1355 1366 1378 1403 1411 1412 1414 1420 1422 1425 1427 1430 1433 1434 1438 1440 1441 1445 1456 1460 2907 2912 2917 2921 2924 2928 2938 2947 2979 2986 2987 2993 2994 3003 3004 3005 3006 3013 3013 3025 3028 3028 3029 3034", "structure_Å": "W1 0.00 0.00 0.87; C2 -0.62 -3.48 3.41; H3 -0.97 -4.08 4.28; H4 -1.32 -3.64 2.58; H5 -0.63 -2.42 3.69; C6 0.80 -3.90 2.99; C7 0.78 -5.41 2.63; H8 0.09 -5.61 1.81; H9 1.79 -5.75 2.35; H10 0.46 -6.00 3.51; C11 1.77 -3.73 4.18; H12 1.48 -4.38 5.02; H13 2.79 -3.98 3.87; H14 1.77 -2.69 4.53; N15 1.25 -3.08 1.90; C16 3.03 -0.21 3.33; H17 2.78 -1.25 3.10; H18 3.66 0.17 2.51; H19 3.63 -0.16 4.26; C20 1.76 0.65 3.47; C21 2.12 2.14 3.47; H22 1.22 2.76 3.56; H23 2.63 2.42 2.53; H24 2.79 2.37 4.31; C25 1.02 0.29 4.77; H26 0.72 -0.77 4.76; H27 1.67 0.46 5.64; H28 0.12 0.90 4.89; N29 0.89 0.38 2.36; C30 -1.98 1.85 2.50; H31 -1.48 2.63 1.91; H32 -3.01 2.18 2.74; H33 -1.42 1.69 3.43; N34 -2.03 0.58 1.73; C35 -2.70 -0.45 2.55; H36 -3.71 -0.11 2.83; H37 -2.79 -1.39 1.99; H38 -2.11 -0.63 3.46; Si(s) -0.02 -0.22 -1.80; W(s) -0.80 2.23 -1.21; W(s) 2.42 -0.99 -1.19; Si(s) 1.57 1.42 -0.43; Si(s) -1.58 -1.80 -0.49; Si(s) -2.56 0.83 -0.01; Si(s) 0.88 -2.44 0.43"}}, "notes": ["Whatever has over nine atoms other than H is in a wider cell than the rest. Each energy is taken against its own cell's clean slab."], "run_times": ["a search for a fragment's poses with the learned potential PET-MAD (150 atoms): 1,541 s on 16 vCPUs (AMD EPYC).", "a search for a step's saddles with the learned potential PET-MAD (150 atoms): 3,973 s on 16 vCPUs (Intel Xeon).", "rev-vdW-DF2 search for a saddle and its ends in our DFT code, with the learned potential PET-MAD choosing the steps, 2 runs (150 atoms): 1,064 to 1,223 s each on 16 vCPUs (AMD EPYC).", "rev-vdW-DF2 relaxation of a slab in our DFT code (112 atoms): 51 s on 16 vCPUs (AMD EPYC).", "rev-vdW-DF2 single point on a slab in our DFT code, with a search for lower electronic states, 3 runs (112 to 150 atoms): 35 to 1,237 s each on 16 vCPUs (AMD EPYC, Intel Xeon).", "r²SCAN+rVV10 single point on a slab in our DFT code, with a search for lower electronic states, 2 runs (112 to 150 atoms): 165 to 314 s each on 16 vCPUs (AMD EPYC, Intel Xeon).", "optB88-vdW single point on a slab in our DFT code, with a search for lower electronic states, 2 runs (112 to 150 atoms): 97 to 110 s each on 16 vCPUs (AMD EPYC).", "RPBE single point on a slab in our DFT code, with a search for lower electronic states, 2 runs (112 to 150 atoms): 62 to 180 s each on 16 vCPUs (AMD EPYC, Intel Xeon).", "searches for saddles and their ends with a learned potential, and not DFT (150 atoms): 46 s on one shared H100.", "rev-vdW-DF2 force constants of an adsorbate by finite differences in our DFT code, 7 runs (150 atoms): 638 to 1,981 s each on 16 vCPUs (AMD EPYC, Intel Xeon)."]}